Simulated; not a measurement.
{"title": "Selective deposition: a molecule's loss from a full layer of SiMe₃(NMe₂) [(dimethylamino)trimethylsilane] on bare Mo(110), by H₂ [hydrogen]", "notation": "A star marks what is bound to the surface. Where an atom or a bond is called the face's, it may be the layer's.", "scope": "Only a few sorts of loss were searched, and “the by-product” is whatever leaves the layer. The co-reactant has to react within the layer. Any that splits elsewhere on the metal and diffuses in is left out. No other isomer of what leaves was searched.", "series": [{"series": "Selective deposition: a molecule's loss from a layer of SiMe₃(NMe₂) [(dimethylamino)trimethylsilane] on each surface, by H₂ [hydrogen]", "what_changes": "the surface"}, {"series": "Selective deposition: a molecule's loss from a layer of each inhibitor on bare Mo(110), by H₂ [hydrogen]", "what_changes": "the inhibitor"}, {"series": "Selective deposition: a molecule's loss from a layer of SiMe₃(NMe₂) [(dimethylamino)trimethylsilane] on bare Mo(110), by each co-reactant", "what_changes": "the co-reactant"}], "method": {"slab": "The slab was cut from the bulk crystal, with 4 atomic layers. The lowest 2 are held at the bulk's places. Its pattern was then repeated in a wider cell. It carries a layer of SiC₅H₁₄N from SiMe₃(NMe₂), held by C–Mo and N–Mo bonds (SiMe₃(NMe₂) → SiC₅H₁₄N* + ½ H₂), with 3 in the cell, or 2.0 per nm². Learned potentials proposed that packing, and it's full by our own criterion. For each sort of loss up to three molecules were tried, from the half that the potential finds better held (or the nearest pairs, for a disulfide), and the easiest is given. A weaker one may go sooner, and the last ones later. For this record DFT relaxed all but the 44 held atoms of the slab's 151 (Mo₈₈Si₃C₁₅H₄₂N₃), in a periodic cell of 12.96 by 13.34 Å at 117° (1.54 nm²) that is 27.5 Å high.", "dft": "Plane-wave PAW DFT, with a cutoff of 510 eV (around which the plane waves fade out), a 2×2 mesh of k-points shifted from Γ by 0.5 and 0.5 of a step, Gaussian smearing of 0.2 eV and a dipole correction. Each gas is one molecule in a box, at the same cutoff. Structures were converged on r²SCAN+rVV10's own forces, to 0.03 eV/Å unless a doubt says otherwise, by our optimiser, in which a learned potential only chooses the next point. Each energy is then a single point with a search for lower electronic states, magnetic ones included. The values in optB88-vdW, rev-vdW-DF2 and RPBE are such single points on r²SCAN+rVV10's structures, and not those methods' own minima or saddles. RPBE has no dispersion term, so can put a state that dispersion binds, as it does a large adsorbed molecule, far too high.", "search_for_poses": "The bound state is the lowest unreacted one that the searches for reactions met, so only places near the reacting sites were tried.", "search_for_reactions": "The sorts of reaction were chosen by rule, from the molecule's groups and the face's sites. Each was searched with the potential PET-MAD (PET-MAD-S 1.6, learned from r²SCAN without spin), with D3(BJ) added, from many docked starts at a few sites of each kind, by climbing from half-made bonds and by driving them. DFT followed the likeliest paths of the likeliest sorts, going by their tops and by how firmly their products are held. A product is its own path's, and a lower one may lie at another site. A saddle has a negative curvature in DFT, and was followed down on both sides. No barrier was searched for between the gas, the bound state and a path's own start. A lower path, or another reaction altogether, may exist.", "warnings": "The optimiser's points go through the program's interface for dynamics, which can warn of a trajectory's energy whenever the search jumps to an unrelated structure. A real change of electronic state at a given structure shows against its single point, and is then listed as a doubt.", "states": "All of these are r²SCAN+rVV10's, unless a key names another method. An atom's number is its place in the cell, and a bonded neighbour is any atom within about 1.3 times the sum of the covalent radii, which at a saddle can be a mere contact. Energies count from the surface before the step, with any arriving gas far away. An imaginary wavenumber is from DFT's curvature along a direction that the optimiser's model gave, so its size is a lower limit. Where a molecule has no bound empty level, its LUMO is a state of its box. A d band's centre is taken from 10 eV below the Fermi level to 5 eV above. The dipole is the whole cell's, and is positive where its positive end is on top. Lists of vibrations hold the other atoms still, and so can give a smaller imaginary one. Positions are those of the molecule and the atoms that hold it, with the vacuum along +z."}, "known_errors": ["This method's transition states missed our check against measurements: r²SCAN+rVV10 put 18 of 19, mostly of small molecules on silicon and metals, lower against the gas than experiments do, and was off by 0.38 eV on average (76% of their mean size, or 3.7 decades in a rate at 250 °C), and rev-vdW-DF2 by 0.30 eV (59%). A second check judged r²SCAN+rVV10's mean errors by pass marks that we fixed beforehand. Its measurements are mostly of small molecules, and its desorptions mostly of weakly bound ones, near 200 K. The 55 free-energy barriers to desorption from metals were 22% off, mostly too high, which passes, but is no better than guessing one value for all (rev-vdW-DF2 was 30% off, mostly too low, and misses). Without Au and Ag r²SCAN+rVV10's error is 32%, which would miss. The 31 on bare oxides and graphite were 18% off, which passes (rev-vdW-DF2 was 29% off, and misses). The 20 prefactors of desorption were 1.5 decades off, mostly too high, which only just passes, but is no better than guessing one value for all. The 16 free-energy barriers to a first reaction on metals were 26% off, mostly too low, which misses (rev-vdW-DF2 was 26% off, mostly too low, and misses). The 14 free-energy barriers to a layer's decomposition on metals were 51% off, mostly too high, which misses, and is no better than guessing one value for all (rev-vdW-DF2 was 50% off, and misses). The worst was four times too high, in a perfect layer that left its fragments no free site, and 3 more layers gave no value. The 10 chances that a precursor reacts at a collision were 4.2 decades off, too high in 8, which misses, and is no better than guessing one value for all (rev-vdW-DF2 was 4.0 decades off, too high in 8, and misses). About half of those references are our estimates from the dose that saturates a face, whereas the calculation is for its best site. The 12 chances that H₂ or CH₄ reacts at a collision with a metal were 1.6 decades off, too high in 12, which passes (rev-vdW-DF2 was 1.0 decades off, too high in 10, and passes). The 43 full layers' densities were 27% off, which misses. On metals the outcome was right for 42 of 43 molecules that react on heating, and 18 of 27 that leave whole, which misses. Another 5 of its slowest cases hadn't ended. No rate was checked for a precursor of Mo, Ru or Hf, on a native oxide, or for any precursor on a layer.", "Outside the rates, energies are electronic ones, extrapolated to no smearing, with no zero-point, thermal or entropy terms and no spin–orbit coupling. They hold for this slab and coverage, and the slab's size wasn't varied for this case.", "The layer is one small, perfect patch, and its neighbours' rearranging adds noise to every energy. A molecule beside a gap, a step or an earlier loss may go much sooner. One that has made further bonds to the face or to its neighbours, which this layer leaves out, may go much later.", "These are calculated steps on ideal slabs, and no forecast of whether or where a film grows, even where the methods agree. A rule that we built on such steps called 22 of 50 published cases of selective deposition rightly (44%), where always saying “no selectivity” gets 25."], "doubts": ["Some of these results are doubtful; see the notes after them."], "binding": {"value": {"quantity": "adsorption energy, which is negative where it binds. With its sign turned it's the barrier to desorption, if none lies in the way of adsorption"}, "held_by": "2 bonds between its H and the face's Mo", "shortest_distances_Å": {"its H to the face's Mo": 1.84}, "its_most_stretched_bond": "H–H, by 25%", "states": {"the surface alone": {"bonded_neighbours_Å": {"Mo74": "10 Mo at 2.64 to 3.18"}, "bader_charges_e": {"Mo74": 0.01}, "work_function_eV": 2.84, "d_band_centres_from_the_fermi_level_eV": {"Mo74": -0.36}, "dipole_e_Å": 1.72}, "the free molecule": {"bonded_neighbours_Å": {"H152": "H153 0.74", "H153": "H152 0.74"}, "bader_charges_e": {"H152": 0.0, "H153": 0.0}, "homo_lumo_gap_eV": {"r²SCAN+rVV10": 10.91}}, "the bound molecule": {"bonded_neighbours_Å": {"Mo74": "H153 1.84, H152 1.86, 10 Mo at 2.62 to 3.16", "H152": "H153 0.93, Mo74 1.86", "H153": "H152 0.93, Mo74 1.84"}, "bader_charges_e": {"Mo74": 0.13, "H152": -0.15, "H153": -0.13, "sum over the atoms from the gas": -0.28}, "work_function_eV": 2.82, "dipole_e_Å": 1.73}}, "vibrations": {"method": "r²SCAN+rVV10, harmonic, with imaginary wavenumbers written as negative", "moving_atoms": "H2", "zero_point_energy_less_the_reactants_eV": 0.07, "wavenumbers_per_cm": [2010, 1672, 774, 620, 339, 173]}, "positions_Å": "Mo74 0.73 5.48 12.59; H152 0.70 5.92 14.39; H153 0.01 5.32 14.27"}, "reactions": [{"sort": "the group's replacement by the co-reactant", "equation": "C₅H₁₄NSi* + H₂ → SiMe₃(NMe₂) + H*", "reacting_bonds": {"where_the_path's_search_began": "at a Mo atom bonded to one C and ten Mo, for the second molecule that was tried", "bonds_to_form": ["H153–C111"], "bonds_to_break": ["H152–H153"], "pairs_that_the_search_drew_together": ["H152–Mo80"], "bonds_free_to_break_or_stay": ["C111–Mo80", "C111–Mo85", "N123–Mo81"]}, "outcome": "Two saddles were found on the path.", "values": [{"quantity": "barrier, from the bound molecule to the highest saddle"}, {"quantity": "energy of the highest saddle, from the reactants apart", "eV": {"optB88-vdW": 0.11, "rev-vdW-DF2": 0.08, "RPBE": 0.34}}, {"quantity": "largest rise to a saddle on the path itself, between the two states that give it in r²SCAN+rVV10", "definition": "The energy of saddle 2 less that of intermediate 1. It's the path's largest rise from a minimum to a later saddle.", "eV": {"optB88-vdW": 1.29, "rev-vdW-DF2": 1.31, "RPBE": 1.26}}, {"quantity": "reaction energy with all the products on the surface, from the reactants apart", "eV": {"r²SCAN+rVV10": -0.59, "optB88-vdW": -0.51, "rev-vdW-DF2": -0.46, "RPBE": -0.53}, "agreement": "The slab's 3 methods with dispersion agree on the sign, and span 0.13 eV, or 22% of r²SCAN+rVV10's value. RPBE, without dispersion, has the same sign as r²SCAN+rVV10."}, {"quantity": "reaction energy with the by-product in the gas, from the reactants apart", "eV": {"r²SCAN+rVV10": 0.46, "optB88-vdW": 0.58, "rev-vdW-DF2": 0.46, "RPBE": -1.33}, "agreement": "The slab's 3 methods with dispersion agree on the sign, and span 0.12 eV, or 26% of r²SCAN+rVV10's value. RPBE, without dispersion, has the opposite sign to r²SCAN+rVV10."}, {"quantity": "desorption energy of the by-product, which includes the surface's relaxation afterwards, with no barrier searched for"}], "notes": ["Where two minima follow each other on the path, the saddle between them wasn't located. They can differ in conformation or in bonding."], "states": [{"state": "the path's start", "is": "a minimum", "energy_eV": -0.27, "lengths_Å": {"H153–C111": 2.87, "H152–H153": 0.93, "H152–Mo80": 3.92, "C111–Mo80": 2.43, "C111–Mo85": 2.32, "N123–Mo81": 2.43}, "bonded_neighbours_Å": {"Mo80": "H113 2.10, C111 2.43, 10 Mo at 2.64 to 3.21", "Mo81": "N123 2.43, 10 Mo at 2.68 to 3.15", "Mo85": "C111 2.32, 10 Mo at 2.65 to 3.24", "C111": "H112 1.10, H113 1.14, Si110 1.84, Mo85 2.32, Mo80 2.43", "N123": "C124 1.48, C122 1.48, Si110 1.81, Mo81 2.43", "H152": "H153 0.93, Mo74 1.86", "H153": "H152 0.93, Mo74 1.84"}, "bader_charges_e": {"Mo80": 0.13, "Mo81": 0.18, "Mo85": 0.23, "C111": -1.23, "N123": -1.45, "H152": -0.15, "H153": -0.13, "sum over the atoms from the gas": -0.28}, "work_function_eV": 2.82, "dipole_e_Å": 1.73, "other_bonds_since_the_reactants": "Mo74–H152 and Mo74–H153 formed"}, {"state": "saddle 1", "is": "a saddle", "energy_eV": -0.27, "lengths_Å": {"H153–C111": 2.88, "H152–H153": 0.93, "H152–Mo80": 4.02, "C111–Mo80": 2.42, "C111–Mo85": 2.32, "N123–Mo81": 2.43}, "angles_deg": {"H152–H153–C111": 110, "Mo80–C111–H153": 96, "Mo85–C111–H153": 77}, "imaginary_wavenumber_per_cm": 130, "bonded_neighbours_Å": {"Mo80": "H113 2.11, C111 2.42, 10 Mo at 2.64 to 3.21", "Mo81": "N123 2.43, 10 Mo at 2.68 to 3.15", "Mo85": "C111 2.32, 10 Mo at 2.64 to 3.24", "C111": "H112 1.10, H113 1.13, Si110 1.84, Mo85 2.32, Mo80 2.42", "N123": "C124 1.48, C122 1.48, Si110 1.81, Mo81 2.43", "H152": "H153 0.93, Mo74 1.86", "H153": "H152 0.93, Mo74 1.84"}, "bader_charges_e": {"Mo80": 0.13, "Mo81": 0.18, "Mo85": 0.23, "C111": -1.24, "N123": -1.45, "H152": -0.14, "H153": -0.15}, "work_function_eV": 2.82, "dipole_e_Å": 1.73, "other_bonds_since_the_reactants": "Mo74–H152 and Mo74–H153 formed"}, {"state": "intermediate 1", "is": "a minimum", "energy_eV": -1.47, "lengths_Å": {"H153–C111": 2.65, "H152–H153": 2.77, "H152–Mo80": 4.8, "C111–Mo80": 2.42, "C111–Mo85": 2.32, "N123–Mo81": 2.43}, "bonded_neighbours_Å": {"Mo80": "H113 2.08, C111 2.42, 10 Mo at 2.63 to 3.21", "Mo81": "N123 2.43, 10 Mo at 2.70 to 3.15", "Mo85": "H153 2.01, C111 2.32, 10 Mo at 2.65 to 3.24", "C111": "H112 1.10, H113 1.14, Si110 1.85, Mo85 2.32, Mo80 2.42", "N123": "C122 1.48, C124 1.48, Si110 1.81, Mo81 2.43", "H152": "Mo73 1.91, Mo74 2.02, Mo78 2.06", "H153": "Mo79 1.91, Mo74 1.96, Mo85 2.01"}, "bader_charges_e": {"Mo80": 0.14, "Mo81": 0.18, "Mo85": 0.32, "C111": -1.21, "H152": -0.5, "H153": -0.48}, "work_function_eV": 2.83, "dipole_e_Å": 1.72, "other_bonds_since_the_reactants": "Mo73–H152, Mo74–H152, Mo74–H153, Mo78–H152, Mo79–H153 and Mo85–H153 formed"}, {"state": "intermediate 2", "is": "a minimum", "energy_eV": -1.29, "lengths_Å": {"H153–C111": 2.69, "H152–H153": 2.85, "H152–Mo80": 2.13, "C111–Mo80": 2.48, "C111–Mo85": 2.3, "N123–Mo81": 2.44}, "other_bonds_since_the_reactants": "Mo70–H152, Mo74–H152, Mo74–H153, Mo79–H153 and Mo85–H153 formed"}, {"state": "saddle 2", "is": "a saddle", "lengths_Å": {"H152–Mo80": 2.02, "C111–Mo80": 3.45, "C111–Mo85": 2.45, "N123–Mo81": 2.41}, "angles_deg": {"H152–H153–C111": 87, "Mo80–C111–H153": 73, "Mo85–C111–H153": 48}, "imaginary_wavenumber_per_cm": 1046, "bonded_neighbours_Å": {"Mo80": "H152 2.02, 10 Mo at 2.62 to 3.15", "Mo81": "N123 2.41, 10 Mo at 2.71 to 3.19", "Mo85": "H153 1.83, C111 2.45, 10 Mo at 2.67 to 3.18", "C111": "H113 1.10, H112 1.10, Si110 1.86, Mo85 2.45", "N123": "C122 1.48, C124 1.48, Si110 1.82, Mo81 2.41", "H152": "Mo70 1.87, Mo80 2.02, Mo74 2.11", "H153": "Mo85 1.83"}, "bader_charges_e": {"Mo80": 0.1, "Mo81": 0.16, "Mo85": 0.21, "C111": -1.02, "H152": -0.51, "H153": -0.14}, "work_function_eV": 2.83, "dipole_e_Å": 1.72, "other_bonds_since_the_reactants": "Mo70–H152 and Mo74–H152 formed, and Mo80–H113 parted"}, {"state": "the path's end", "is": "a minimum", "energy_eV": -0.59, "lengths_Å": {"H153–C111": 1.1, "H152–H153": 2.61, "H152–Mo80": 2.04, "C111–Mo80": 3.69, "C111–Mo85": 3.66, "N123–Mo81": 2.53}, "bonded_neighbours_Å": {"Mo80": "H152 2.04, 10 Mo at 2.64 to 3.16", "Mo81": "N123 2.53, 10 Mo at 2.71 to 3.20", "Mo85": "10 Mo at 2.64 to 3.14", "C111": "H113 1.09, H153 1.10, H112 1.10, Si110 1.86", "N123": "C122 1.48, C124 1.48, Si110 1.81, Mo81 2.53", "H152": "Mo70 1.90, Mo80 2.04, Mo74 2.04", "H153": "C111 1.10"}, "bader_charges_e": {"Mo80": 0.08, "Mo81": 0.12, "Mo85": -0.04, "C111": -0.79, "H152": -0.51, "H153": 0.0}, "work_function_eV": 2.78, "dipole_e_Å": 1.77, "other_bonds_since_the_reactants": "Mo70–H152 and Mo74–H152 formed, and Mo80–H113 parted"}, {"state": "the surface after the step", "is": "a minimum", "lengths_Å": {"H152–Mo80": 2.03}, "bonded_neighbours_Å": {"Mo80": "H152 2.03, 10 Mo at 2.67 to 3.13", "Mo81": "10 Mo at 2.65 to 3.15", "Mo85": "10 Mo at 2.64 to 3.14", "H152": "Mo70 1.93, Mo80 2.03, Mo74 2.05"}, "bader_charges_e": {"Mo80": 0.08, "Mo81": -0.1, "Mo85": -0.06, "H152": -0.51}, "work_function_eV": 3.2, "dipole_e_Å": 1.42, "other_bonds_since_the_reactants": "Mo70–H152 and Mo74–H152 formed"}, {"state": "the leaving gas", "is": "a molecule of SiC₅H₁₅N", "lengths_Å": {"H153–C111": 1.09}, "bonded_neighbours_Å": {"C111": "H153 1.09, H113 1.09, H112 1.09, Si110 1.87", "N123": "C124 1.45, C122 1.45, Si110 1.73", "H153": "C111 1.09"}, "bader_charges_e": {"C111": -0.73, "N123": -1.51, "H153": 0.0}, "homo_lumo_gap_eV": {"r²SCAN+rVV10": 4.75}}], "vibrations_at_its_top": {"method": "r²SCAN+rVV10, harmonic, with imaginary wavenumbers written as negative", "moving_atoms": "C5H16MoNSi", "zero_point_energy_less_the_reactants_eV": 0.09, "wavenumbers_per_cm": [3096, 3084, 3079, 3054, 3053, 3027, 3025, 3022, 3006, 2980, 2948, 2937, 2898, 2893, 1630, 1487, 1474, 1465, 1454, 1449, 1438, 1436, 1427, 1410, 1404, 1394, 1364, 1273, 1261, 1232, 1162, 1114, 1095, 1089, 1028, 1024, 903, 834, 833, 822, 792, 744, 714, 692, 666, 639, 593, 583, 468, 445, 425, 364, 350, 324, 304, 272, 255, 235, 218, 208, 194, 187, 178, 166, 157, 151, 127, 110, 63, 60, 54, -1054]}, "positions_Å": {"saddle 2": "Mo70 3.45 5.95 12.60; Mo74 0.76 5.41 12.57; Mo80 3.05 3.25 12.57; Mo81 2.64 0.57 12.74; Mo85 0.34 2.69 12.72; Si110 1.22 1.49 15.82; C111 0.70 3.12 15.10; H112 -0.17 3.37 15.73; H113 1.47 3.86 15.36; C114 -0.15 0.24 15.88; H115 -1.12 0.76 15.95; H116 -0.04 -0.41 16.75; H117 -0.20 -0.41 15.00; C118 1.62 1.88 17.63; H119 2.03 1.03 18.18; H120 0.69 2.17 18.13; H121 2.32 2.71 17.74; C122 3.92 1.39 15.60; N123 2.70 0.68 15.15; C124 2.78 -0.70 15.69; H125 3.89 2.44 15.31; H126 4.80 0.93 15.12; H127 4.05 1.30 16.69; H128 1.96 -1.31 15.30; H129 2.76 -0.70 16.79; H130 3.72 -1.16 15.35; H152 2.44 4.81 13.69; H153 0.13 3.93 14.05", "the surface after the step": "Mo70 3.46 5.95 12.61; Mo74 0.77 5.38 12.60; Mo80 3.02 3.23 12.63; Mo81 2.65 0.54 12.61; Mo85 0.36 2.68 12.58; H152 2.38 4.81 13.73"}}], "notes_on_the_results": {"doubts": ["The layer is crowded, in that its weakest molecule gains 0.4 eV less than a lone one in r²SCAN+rVV10. Any one molecule's loss can relieve that, so a fast loss may only thin the layer.", "The bound molecule has a bond far longer than in the gas (H–H, by 25%), so it's only loosely called whole."]}, "run_times": ["r²SCAN+rVV10 relaxation, with the learned potential PET-MAD choosing the steps, 10 runs (131 to 153 atoms): 199 to 1,220 s each on 16 vCPUs (AMD EPYC, Intel Xeon).", "r²SCAN+rVV10 single point, with a search for lower electronic states, 19 runs (131 to 153 atoms): 880 to 2,665 s each on 16 vCPUs (AMD EPYC, Intel Xeon).", "r²SCAN+rVV10 relaxation of a molecule in the DFT code, with the learned potential PET-MAD choosing the steps, 3 runs (2 to 22 atoms): 15 to 109 s each on 8 vCPUs (AMD EPYC, Intel Xeon).", "r²SCAN+rVV10 single point of a molecule in the DFT code, with a search for lower electronic states, 3 runs (2 to 22 atoms): 15 to 49 s each on 8 vCPUs (AMD EPYC, Intel Xeon).", "search for the step's paths with the learned potential PET-MAD and D3(BJ) (153 atoms): 6,090 s on 32 vCPUs (Intel Xeon).", "r²SCAN+rVV10 search for saddles and their ends in the DFT code, with the learned potential PET-MAD choosing the steps, 7 runs (153 atoms): 2,749 to 14,913 s each on 16 vCPUs (AMD EPYC, Intel Xeon).", "anneals by molecular dynamics, and relaxations with a learned potential, and not DFT, 2 runs (131 atoms): 48 to 50 s each on one shared H100.", "rev-vdW-DF2 single point of a molecule in the DFT code, with a search for lower electronic states, 3 runs (2 to 22 atoms): 9 to 35 s each on 8 vCPUs (AMD EPYC).", "optB88-vdW single point of a molecule in the DFT code, with a search for lower electronic states, 3 runs (2 to 22 atoms): 10 to 35 s each on 8 vCPUs (AMD EPYC).", "RPBE single point of a molecule in the DFT code, with a search for lower electronic states, 3 runs (2 to 22 atoms): 5 to 21 s each on 8 vCPUs (AMD EPYC).", "rev-vdW-DF2 single point, with a search for lower electronic states (151 atoms): 604 s on 16 vCPUs (Intel Xeon).", "optB88-vdW single point, with a search for lower electronic states (151 atoms): 426 s on 16 vCPUs (AMD EPYC).", "RPBE single point, with a search for lower electronic states (151 atoms): 631 s on 16 vCPUs (AMD EPYC).", "rev-vdW-DF2 single points on 4 structures in the DFT code, with a search for lower electronic states (153 atoms): 3,923 s on 16 vCPUs (Intel Xeon).", "optB88-vdW single points on 4 structures in the DFT code, with a search for lower electronic states (153 atoms): 2,082 s on 16 vCPUs (AMD EPYC).", "RPBE single points on 4 structures in the DFT code, with a search for lower electronic states (153 atoms): 3,920 s on 16 vCPUs (Intel Xeon).", "rev-vdW-DF2 single points on 6 structures in the DFT code, with a search for lower electronic states (153 atoms): 4,421 s on 16 vCPUs (Intel Xeon).", "optB88-vdW single points on 6 structures in the DFT code, with a search for lower electronic states (153 atoms): 2,712 s on 16 vCPUs (AMD EPYC).", "RPBE single points on 6 structures in the DFT code, with a search for lower electronic states (153 atoms): 3,849 s on 16 vCPUs (Intel Xeon).", "r²SCAN+rVV10 force constants by finite differences in the DFT code, 10 runs (131 to 153 atoms): 285 to 4,444 s each on 16 vCPUs (AMD EPYC, Intel Xeon).", "r²SCAN+rVV10 force constants by finite differences in the DFT code, 2 runs (2 to 22 atoms): 29 to 1,067 s each on 8 vCPUs (AMD EPYC)."]}